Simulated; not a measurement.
{"title": "On fluorinated bixbyite In₂O₃(111), with 3.4 F per nm², one In atom takes 1 THF", "sort": "ligand addition", "process": "A model of a step in thermal atomic layer etching. Materials and reagents are varied systematically, so this pair needn't be a known or workable etch.", "surface": "fluorinated bixbyite In₂O₃(111), with 3.4 F per nm². The reacting atom is one of the top In atoms, chosen for its bonds to F. It starts with 3 O and 3 F as neighbours, of which no F is terminal.", "notation": "Each energy is that of its equation's right side less the left, so it's negative where energy is released. What isn't in square brackets is a gas. THF is tetrahydrofuran.", "series": [{"series": "On fluorides and fluorinated surfaces, a metal atom takes 1 THF", "what_changes": "the surface", "here": "fluorinated bixbyite In₂O₃(111), with 3.4 F per nm²"}, {"series": "On fluorinated bixbyite In₂O₃(111), with 3.4 F per nm², one In atom takes 1 of a neutral base", "what_changes": "the ligand", "here": "THF"}, {"series": "On fluorinated bixbyite In₂O₃(111), with 3.4 F per nm², one In atom takes one THF after another", "what_changes": "their number", "here": 1}], "method": {"slab": "The slab was cut from the bulk crystal, with 3 trilayers, of which the lowest is held. Some of the top layer's O were each exchanged for two F, at places that were sought with the learned potential PET-MAD and ranked in r²SCAN+rVV10. Its back has the same ending, which is held too. For this record DFT relaxed all but the 43 held atoms of the slab's 126 (In₄₈O₆₆F₁₂), in a periodic cell of 14.32 by 14.32 Å at 120° (1.78 nm²) that is 27.5 Å high.", "dft": "Plane-wave PAW DFT in our DFT code, with a cutoff of 570 eV (around which the plane waves fade out), a 2×2 mesh of k-points shifted from Γ by 0.5 and 0.5 of a step, Gaussian smearing of 0.02 eV and a dipole correction. Each gas is one molecule in a box, at the same cutoff. Structures were converged on r²SCAN+rVV10's own forces, to 0.03 eV/Å unless a doubt says otherwise, by our optimiser, in which a learned potential only chooses the next point. Each energy is then a single point with a search for lower electronic states, magnetic ones included. The values in HSE06-D3(BJ), rev-vdW-DF2, RPBE and ωB97M-V are such single points on r²SCAN+rVV10's structures, and not those methods' own minima or saddles. RPBE has no dispersion term, so can put a state that dispersion binds, as it does a large adsorbed molecule, far too high.", "search": "Each changed surface was searched with the potential PET-MAD-S 1.6, learned from r²SCAN without spin, with D3(BJ) added, in 144 to 576 relaxations from random starts, short hot dynamics, ligands placed anew and hops of anions. Only forms in which every ligand is whole and bonded to the reacting atom, and no other metal atom has moved by over 1.6 Å, were counted. Those counts include a deeper search, from new starts and with more moves of anions, for the surface without its In atom and 3 F. The vacancy was also searched without the limit on moves, which gained 0.1 eV at most. Molecules' shapes and spins were searched with the learned potential OrbMol-v2. DFT relaxed the lowest one or few of each, and its own lowest is given. A lower form may exist."}, "known_errors": ["This sort of step hasn't been checked against measurements on surfaces.", "A search with twice the effort and another seed led DFT to a form of one of the changed surfaces over 0.1 eV lower in 11 of 46 repeated cases (by up to 1.33 eV). Those repeats were made without any deeper search. On halides, slabs with 1.5 to 2.1 times the atoms changed 12 cases' energies by 0.076 eV on average (2.1% of their mean size), and by at most 0.22. VASP, on the same structures and where it found the same total moments, changed 26 cases' energies by 0.035 eV on average (1.3% of their mean size), and by at most 0.18. A finer k-mesh changed 24 cases' energies by 0.007 eV on average (0.2% of their mean size), and by at most 0.08.", "With two or more ligands on the atom, one search alone can miss a far lower form. ", "Molecules and crystals passed our check of the changes between like cases, against measured or tabulated enthalpies, which include the vibrations that these energies lack. r²SCAN+rVV10's mean errors, with their shares of the enthalpies' mean size, were 0.17 eV (5%) for 19 sublimations of halides, 0.10 eV (9%) for 13 gaseous dimers and adducts, 0.31 eV (33%) for 9 gas reactions that each exchange two to four F for Cl (half of it from InF₃ alone) and 0.33 eV (35%) for 4 reactions that form gaseous acetylacetonates. In the first two groups its values mostly lie above the enthalpies. On r²SCAN+rVV10's structures the four shares were 4, 8, 50 and 52% in HSE06-D3(BJ); 11, 10, 39 and 46% in rev-vdW-DF2; 43, 42, 41 and 53% in RPBE; 4, 5, 35 and 24% in ωB97M-V.", "Energies are electronic ones, extrapolated to no smearing, with no zero-point, thermal or entropy terms and no spin–orbit coupling. They hold for this slab and coverage, and the slab's size wasn't varied for this case.", "These are differences between minima. No barrier was calculated, nor any decomposition of the ligands, and each gas is the one written molecule, though some would condense or form larger ones."], "values": [{"quantity": "energy to take up the last ligand", "definition": "[the starting surface] + THF → [the surface with 1 THF on its In atom]", "eV": {"r²SCAN+rVV10": -0.73, "HSE06-D3(BJ)": -0.58, "rev-vdW-DF2": -0.48, "RPBE": 0.46, "ωB97M-V": -0.73}, "agreement": "The 4 methods with dispersion agree on the sign, and span 0.25 eV, or 34% of r²SCAN+rVV10's value. RPBE, without dispersion, has the opposite sign to r²SCAN+rVV10."}, {"quantity": "energy for the atom to leave with its ligands", "definition": "[the surface with 1 THF on its In atom] → [the surface without its In atom and 3 F] + InF₃(THF)", "eV": {"r²SCAN+rVV10": 5.97, "HSE06-D3(BJ)": 5.46, "rev-vdW-DF2": 4.81, "RPBE": 2.55, "ωB97M-V": 6.03}, "agreement": "The 4 methods with dispersion agree on the sign, and span 1.22 eV, or 20% of r²SCAN+rVV10's value. RPBE, without dispersion, has the same sign as r²SCAN+rVV10."}, {"quantity": "energy for the atom to leave as its plain halide", "definition": "[the starting surface] → [the surface without its In atom and 3 F] + InF₃", "eV": {"r²SCAN+rVV10": 6.65, "HSE06-D3(BJ)": 6.17, "rev-vdW-DF2": 5.54, "RPBE": 3.88, "ωB97M-V": 6.68}, "agreement": "The 4 methods with dispersion agree on the sign, and span 1.14 eV, or 17% of r²SCAN+rVV10's value. RPBE, without dispersion, has the same sign as r²SCAN+rVV10."}, {"quantity": "energy of the whole removal from this site", "definition": "[the starting surface] + THF → [the surface without its In atom and 3 F] + InF₃(THF)", "eV": {"r²SCAN+rVV10": 5.24, "HSE06-D3(BJ)": 4.88, "rev-vdW-DF2": 4.33, "RPBE": 3.01, "ωB97M-V": 5.3}, "agreement": "The 4 methods with dispersion agree on the sign, and span 0.97 eV, or 19% of r²SCAN+rVV10's value. RPBE, without dispersion, has the same sign as r²SCAN+rVV10."}], "notes": ["In the search for the surface with 1 THF on its In atom, the learned potential met a form 0.21 eV below its own lowest, in which a ligand was no longer bonded to the reacting atom, and which DFT didn't calculate. That form was passed over, so the state may be metastable."], "states": {"about": "All of these are r²SCAN+rVV10's, unless a key names another method. An atom's number is its place in the cell, and a bonded neighbour is any atom within about 1.3 times the sum of the covalent radii. A slab's gap and edges are those of the whole thin slab at its k-points, surface states and underside included, so they aren't the material's own. Those points omit Γ, so they can overstate even the slab's gap, and serve only to compare states. Where a molecule has no bound empty level, its LUMO is a state of its box. The dipole is the whole cell's, and is positive where its positive end is on top. Numbers differ from state to state. Positions are those of the reacting atom, its ligands and their bonded neighbours, or of the atoms around a vacancy, with the vacuum along +z.", "each": [{"state": "the starting surface", "formula": "In₄₈O₆₆F₁₂", "bonded_neighbours_Å": {"In102": "O85 2.11, O86 2.11, O84 2.11, F122 2.22, F123 2.22, F121 2.22"}, "bonds_that_tie_it_to_the_surface_Å": {"In102": [2.11, 2.11, 2.11, 2.22, 2.22, 2.22]}, "bader_charges_e": {"In102": 2.03}, "gap_eV": {"r²SCAN+rVV10": 1.99, "HSE06-D3(BJ)": 2.96}, "band_edges_from_the_vacuum_eV": {"r²SCAN+rVV10": {"highest_filled": -7.25, "lowest_empty": -5.26}, "HSE06-D3(BJ)": {"highest_filled": -7.94, "lowest_empty": -4.98}}, "dipole_e_Å": 0.04, "positions_Å": "O84 15.99 0.97 12.30; O85 14.33 -1.93 12.30; O86 12.65 0.96 12.30; In102 14.32 0.00 13.16; F121 14.38 1.89 14.32; F122 12.66 -0.89 14.32; F123 15.92 -0.99 14.32"}, {"state": "the surface with 1 THF on its In atom", "formula": "In₄₈C₄H₈O₆₇F₁₂", "other_starts_relaxed_by_dft_lie_higher_by_eV": [0.0, 0.01, 0.1], "bonded_neighbours_Å": {"In102": "O85 2.14, O86 2.14, O84 2.14, O127 2.34, F121 2.29, F122 2.31, F123 2.37"}, "bonds_that_tie_it_to_the_surface_Å": {"In102": [2.14, 2.14, 2.14, 2.29, 2.31, 2.37]}, "ligands'_bonds_to_metal_atoms_Å": ["THF: O127–In102 2.34"], "rise_from_its_starting_place_Å": 0.25, "bader_charges_e": {"In102": 2.03, "O127": -1.07, "sum over the ligands": 0.09}, "gap_eV": {"r²SCAN+rVV10": 2.0, "HSE06-D3(BJ)": 2.97}, "band_edges_from_the_vacuum_eV": {"r²SCAN+rVV10": {"highest_filled": -6.55, "lowest_empty": -4.55}, "HSE06-D3(BJ)": {"highest_filled": -7.24, "lowest_empty": -4.28}}, "dipole_e_Å": 0.74, "positions_Å": "O84 15.94 0.94 12.38; O85 14.33 -1.87 12.39; O86 12.69 0.93 12.37; In102 14.31 0.01 13.41; F121 14.32 2.12 14.30; F122 12.46 -1.04 14.31; F123 16.21 -1.10 14.31; O127 14.35 -0.04 15.75; C128 14.22 -1.33 16.42; C129 15.40 -1.41 17.38; C130 15.56 0.05 17.79; C131 15.31 0.78 16.48; H132 14.21 -2.12 15.68; H133 13.26 -1.33 16.94; H134 15.19 -2.07 18.22; H135 16.29 -1.77 16.86; H136 14.81 0.33 18.53; H137 16.55 0.28 18.19; H138 14.88 1.77 16.60; H139 16.23 0.86 15.89"}, {"state": "THF", "formula": "C₄H₈O", "bader_charges_e": {"O1": -1.09}}, {"state": "the surface without its In atom and 3 F", "formula": "In₄₇O₆₆F₉", "other_starts_relaxed_by_dft_lie_higher_by_eV": [0.38, 0.4, 0.47], "bonded_neighbours_Å": {"O86": "In110 2.06, In61 2.08, In100 2.13", "O85": "In109 2.06, In59 2.08, In101 2.13", "O84": "In108 2.06, In60 2.08, In99 2.13", "F120": "In110 2.12, In101 2.21", "F121": "In109 2.12, In99 2.21", "In110": "O86 2.06, O92 2.15, O89 2.15, O117 2.16, F120 2.12", "In109": "O85 2.06, O91 2.15, O88 2.15, O119 2.16, F121 2.12", "In108": "O84 2.06, O90 2.15, O87 2.15, O118 2.16, F122 2.12"}, "gap_eV": {"r²SCAN+rVV10": 1.71, "HSE06-D3(BJ)": 2.71}, "dipole_e_Å": 0.43, "positions_Å": "O84 16.06 0.93 12.23; O85 14.26 -1.97 12.23; O86 12.65 1.04 12.23; In108 16.14 2.71 13.27; In109 15.75 -2.93 13.27; In110 11.07 0.22 13.27; F120 12.13 -1.15 14.48; F121 16.41 -1.32 14.48"}, {"state": "InF₃(THF)", "formula": "InC₄H₈OF₃", "bonded_neighbours_Å": {"In1": "F4 1.94, F3 1.95, F2 1.95, O5 2.19"}, "bader_charges_e": {"In1": 2.07, "F2": -0.73, "F3": -0.73, "F4": -0.72, "O5": -1.1}, "homo_lumo_gap_eV": {"r²SCAN+rVV10": 5.46, "HSE06-D3(BJ)": 6.64}, "positions_Å": "In1 6.90 8.81 8.89; F2 6.38 7.30 7.76; F3 7.05 10.56 8.04; F4 6.43 8.73 10.77; O5 9.05 8.37 8.81; C6 9.97 9.37 8.25; C7 10.66 8.63 7.13; C8 10.81 7.22 7.72; C9 9.48 7.02 8.42; H10 9.37 10.22 7.94; H11 10.66 9.66 9.04; H12 11.62 9.08 6.87; H13 10.03 8.61 6.24; H14 11.63 7.19 8.43; H15 10.98 6.46 6.96; H16 8.70 6.62 7.76; H17 9.54 6.43 9.33"}, {"state": "InF₃", "formula": "InF₃", "bonded_neighbours_Å": {"In1": "F4 1.92, F3 1.92, F2 1.92"}, "bader_charges_e": {"In1": 2.05, "F4": -0.68}}]}, "run_times": ["r²SCAN+rVV10 relaxation in our DFT code, with the learned potential PET-MAD choosing the steps, 13 runs (122 to 139 atoms): 87 to 1,585 s each on 16 vCPUs (AMD EPYC, Intel Xeon).", "r²SCAN+rVV10 single point in our DFT code, with a search for lower electronic states, 13 runs (122 to 139 atoms): 194 to 575 s each on 16 vCPUs (AMD EPYC, AMD EPYC 9755).", "search for low forms with the learned potential PET-MAD and D3(BJ), 5 runs (122 to 139 atoms): 1,081 to 3,901 s each on 16 vCPUs (AMD EPYC, Intel Xeon).", "search for low forms with the learned potential PET-MAD and D3(BJ) (126 atoms): 1,986 s on 32 vCPUs (AMD EPYC).", "rev-vdW-DF2 single point in our DFT code, with a search for lower electronic states, 4 runs (122 to 139 atoms): 163 to 406 s each on 16 vCPUs (AMD EPYC, AMD EPYC 9755).", "RPBE single point in our DFT code, with a search for lower electronic states, 4 runs (122 to 139 atoms): 143 to 329 s each on 16 vCPUs (AMD EPYC, AMD EPYC 9755).", "HSE06-D3(BJ) single point in our DFT code, with a search for lower electronic states, 2 runs (122 to 126 atoms): 30 to 31 s each on one H200.", "ωB97M-V single point in our DFT code, with a search for lower electronic states, 2 runs (122 to 126 atoms): 99 to 112 s each on one H200.", "HSE06-D3(BJ) single point in our DFT code, with a search for lower electronic states, 2 runs (122 to 139 atoms): 34 to 43 s each on one H100.", "ωB97M-V single point in our DFT code, with a search for lower electronic states, 2 runs (122 to 139 atoms): 114 to 118 s each on one H100.", "search for a molecule's low forms with the learned potential OrbMol-v2, 3 runs (4 to 17 atoms): 20 to 46 s each on 8 vCPUs (AMD EPYC).", "r²SCAN+rVV10 relaxation of a molecule in our DFT code, with the learned potential OrbMol-v2 choosing the steps, 3 runs (4 to 17 atoms): 16 to 73 s each on 16 vCPUs (AMD EPYC, Intel Xeon).", "r²SCAN+rVV10 single point of a molecule in our DFT code, with a search for lower electronic states, 2 runs (4 to 13 atoms): 34 to 41 s each on 8 vCPUs (AMD EPYC).", "rev-vdW-DF2 single point of a molecule in our DFT code, with a search for lower electronic states, 2 runs (4 to 13 atoms): 21 to 26 s each on 8 vCPUs (AMD EPYC).", "RPBE single point of a molecule in our DFT code, with a search for lower electronic states, 2 runs (4 to 13 atoms): 11 to 13 s each on 8 vCPUs (AMD EPYC).", "HSE06-D3(BJ) single point of a molecule in our DFT code, with a search for lower electronic states, 2 runs (4 to 13 atoms): 23 to 38 s each on 8 vCPUs (AMD EPYC).", "a run of our DFT code that needed more memory (13 atoms): 41 s on 8 vCPUs (AMD EPYC).", "ωB97M-V single point of a molecule in our DFT code, with a search for lower electronic states (13 atoms): 18 s on one H200.", "r²SCAN+rVV10 single point of a molecule in our DFT code, with a search for lower electronic states (17 atoms): 37 s on 16 vCPUs (AMD EPYC).", "rev-vdW-DF2 single point of a molecule in our DFT code, with a search for lower electronic states (17 atoms): 46 s on 16 vCPUs (AMD EPYC 9755).", "RPBE single point of a molecule in our DFT code, with a search for lower electronic states (17 atoms): 23 s on 16 vCPUs (Intel Xeon).", "HSE06-D3(BJ) single point of a molecule in our DFT code, with a search for lower electronic states (17 atoms): 56 s on 16 vCPUs (Intel Xeon).", "ωB97M-V single point of a molecule in our DFT code, with a search for lower electronic states (17 atoms): 202 s on 16 vCPUs (AMD EPYC 9755).", "ωB97M-V single point of a molecule in our DFT code, with a search for lower electronic states (4 atoms): 58 s on 8 vCPUs (AMD EPYC)."]}